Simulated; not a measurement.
{"formula": "CsBa2CoO4", "space_group": "Cmcm", "property": "relaxed structure and formation energy", "method": {"name": "r²SCAN+U (U = 2.3 eV on Co)", "program": "dft", "known_error": "On oxides and halides with a U in our tests, it missed measured formation enthalpies by 0.03 eV per atom and volumes by 1% on average. Its competing phases and elements may have used any of our builds. Put on one zero, their energies agreed within 0.13 meV per atom in nine of ten, but about one magnetic run in fifty ended in another state."}, "notes": ["A learned potential took the relaxation's first steps, and DFT finished it. No distortion of lower symmetry was looked for, except any that an order of spins or orbitals brings, so the crystal may be unstable against one.", "The hull is built from a list of measured and predicted phases of these elements, in the same method. Most of those were relaxed by a learned potential and then loosely by DFT, which in a few left the potential's cell as it was.", "The energies of the metals with a U, and of O₂, F₂ and Cl₂, each have a shift that is fitted to measured formation enthalpies.", "A label such as O1 counts that element's sites, in the structure's order.", "The formation energy is relative to bcc Cs, bcc Ba, Co's fitted energy and O₂'s fitted energy.", "Our list of phases has no other structure of this formula, so none was compared.", "Its gap is called direct or indirect in the zone of the magnetic cell, which is twice as large as the crystal's primitive cell and folds its bands.", "In our tests on oxides, the gap in r²SCAN with a U missed measured ones by 0.5 eV on average, and was about as often too wide as too narrow.", "r²SCAN+U can choose the wrong magnetic order, or give one to a crystal that really has none."], "caution": "Some of these results are doubtful; see the notes after them.", "structure": {"cell": {"a": 3.717, "b": 13.67, "c": 12.953}, "sites": [["Cs", "4c", 0, 0.0791, 0.25], ["Ba", "8f", 0, 0.3711, 0.0406], ["Co", "4c", 0, 0.8015, 0.25], ["O", "4a", 0, 0, 0], ["O", "4c", 0, 0.3692, 0.25], ["O", "8f", 0, 0.2553, 0.625]], "relaxed_in": "r²SCAN+U (U = 2.3 eV on Co)", "before_relaxation": {"source": "a calculated one from the Alexandria database", "space_group": "Cmcm", "cell": {"a": 3.777, "b": 13.864, "c": 13.055}, "sites": [["Cs", "4c", 0, 0.0778, 0.25], ["Ba", "8f", 0, 0.3716, 0.0418], ["Co", "4c", 0, 0.8003, 0.25], ["O", "4a", 0, 0, 0], ["O", "4c", 0, 0.3726, 0.25], ["O", "8f", 0, 0.2553, 0.6253]]}}, "values": {"formation_energy_eV_per_atom": -2.096, "energy_above_hull_meV_per_atom": 45, "band_gap_eV": 1.57, "gap_is_direct": false, "least_direct_gap_eV": 1.62, "density_g_per_cm3": 5.35, "volume_Å3_per_atom": 20.57, "magnetic_order": "antiferromagnetic", "kind_of_order_is_decided_in_this_method": true, "net_moment_μB_per_formula_unit": 0.0, "dimensions_of_bonding": 3, "is_polar": false, "nearest_neighbours_Å": {"Co–O": 1.8, "Ba–O": 2.62, "Cs–O": 3.35}, "neighbours": {"Cs": "8 O (4 at 3.35, 2 at 3.41 and 2 at 3.42 Å) [1 more O at 3.97 Å]", "Ba": "6 O at 2.62 to 2.76 Å [BaO₆ octahedron, angles 66 to 104°]", "Co": "4 O (2 at 1.80 and 2 at 2.08 Å, the nearest two 129° apart) [CoO₄, with angles of 101, 127 and 129°]", "O1": "4 Ba at 2.62 Å and 2 Cs at 3.41 Å", "O2": "2 Co at 2.08 Å (127° apart), 2 Ba at 2.71 Å and 2 Cs at 3.42 Å", "O3": "1 Co at 1.80 Å, 3 Ba (1 at 2.67 and 2 at 2.76 Å) and 2 Cs at 3.35 Å"}, "shortest_distances_of_other_pairs_Å": {"Ba–Co": 3.42, "Cs–Co": 3.56, "Ba–Ba": 3.68, "Cs–Cs": 3.72, "Co–Co": 3.72}, "lowest_mixture_of_other_formulas": [{"formula": "Ba3CoO5", "space_group": "I4/mcm", "share_of_atoms": 0.375, "formation_energy_eV_per_atom": -2.399, "structure_is_from": "the Materials Project"}, {"formula": "Cs3CoO3", "space_group": "P2_1/m", "share_of_atoms": 0.292, "formation_energy_eV_per_atom": -1.411, "structure_is_from": "Alexandria"}, {"formula": "Ba2CoO3", "space_group": "C2/c", "share_of_atoms": 0.25, "formation_energy_eV_per_atom": -2.372, "structure_is_by_analogy": true}, {"formula": "BaO", "space_group": "Fm-3m", "share_of_atoms": 0.083, "formation_energy_eV_per_atom": -2.833, "structure_is_from": "the Materials Project"}], "energy_above_that_mixture_meV_per_atom": 45}, "notes_on_the_results": {"notes": ["Through its 6 O, Ba shares edges with 5 Ba and 2 Co, and corners with 3 Ba (Ba–O–Ba 179 to 180°) and 1 Co. Through its 4 O, Co shares edges with 4 Ba, and corners with 2 Ba and 2 Co (Co–O–Co 127°). That count leaves out Cs.", "Occupations of the d shells' natural orbitals, out of 1 for each spin, with U = 2.3 eV on Co: Co, majority 1.00 × 2, 0.99 × 2, 0.98 and minority 0.99, 0.38, 0.27 × 2, 0.16.", "The electrons with a U may settle in several states, and this is the lowest that a search found in this cell."]}, "run_times": {"relaxation_and_ground_state": ["The learned potential PET-OMat, first guess at the structure, which DFT may not use (16 atoms): 14 s on 4 vCPUs (AMD EPYC).", "r²SCAN+U single point, 8 runs (16 atoms): from 20 s (40 k-points, light settings) to 44 s (40 k-points, spin-polarised) on 4 vCPUs (Intel Xeon), summing to 4.6 min.", "r²SCAN+U single point, 11 runs (spin-polarised): from 11 s (32 atoms, 12 k-points, light settings) to 65 s (64 atoms, 24 k-points, light settings) on 16 vCPUs (Intel Xeon), summing to 4.7 min.", "r²SCAN+U search for the lowest filling of the orbitals, 2 runs (spin-polarised, light settings): 31 s (32 atoms, 4 k-points) and 83 s (16 atoms, 12 k-points) on 4 vCPUs (Intel Xeon).", "r²SCAN+U relaxation, 2 runs (spin-polarised, 6 steps): 27 s (16 atoms, 40 k-points) and 35 s (32 atoms, 20 k-points) on 16 vCPUs (Intel Xeon).", "r²SCAN+U single point with band energies, 2 runs (32 atoms, 90 k-points, spin-polarised): 1.7 min (bands at 31 k-points) and 1.9 min (bands at 58 k-points) on 16 vCPUs (Intel Xeon).", "Together these used 2.9 vCPU-hours."]}}